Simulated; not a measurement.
{"material": "amorphous SiO₂/largely crystalline HfO₂ with an oxide layer of 50% Ge and 50% Rb, at 3.6×10¹⁴ cations/cm²", "family": "thinner and thicker dipole layers between amorphous silica and largely crystalline hafnia", "design": {"dopant": "Rb", "codopant": "Ge", "share": 50, "cations": 4}, "added_cations_1e14_per_cm2": {"Ge": 1.81, "Rb": 1.81}, "method": "Learned potentials made this structure. NEP89 quenched the two films, and PET-MAD relaxed them, and then, with every mass set to 25 u, melted the middle of the stack at 5000 K, held it at 3200 K for 4.5 ps, cooled it to 1400 K in 9 ps and then to 100 K, and relaxed it. r²SCAN at 500 eV (PAW, Γ point, dipole correction) then relaxed it for up to 12 steps, towards 0.12 eV/Å. Atoms tagged 0 stayed where the potentials put them, and those tagged 2 moved as one body. The undoped stacks' and crystalline oxides' values were calculated beforehand in the DFT code, with the same PAW files. A threshold shift is the vacuum step of a blank, which is the same stack with a layer of HfO₂, less this stack's. The blank's layer has as many cations as this one. What HSE06 adds to the blank is taken from a blank with eight. No cell was tested for whether bonds still join the silica to the hafnia.", "check_against_measurements": "At this dose the method failed its check. With La, Al and Y, mean shifts from the blank were 0.165 V off, where predicting no shift gives 0.166, though the three came out in the measured order. From the stack with no layer, which wasn't the check's zero, they were 0.05 V off. The measured values were interpolated or scaled from other doses, and the other elements and quantities are unchecked at this one. No measured shift was compared for Ge. No measured shift was compared for Rb.", "limits": "There is no silicon channel, gate metal or fixed charge, and the layer was put at the interface by hand. The potentials have no explicit long-range electrostatics. PET-MAD's energies favour large dipoles more than r²SCAN's do, so it probably exaggerates differences between layers. The slab's free faces can set its gap. The melt's height is fixed by an assumed volume for each oxide, which the added thickness mostly repeats.", "note": "This is one small glass. Its step scatters from glass to glass by 0.6 to 1.2 V, depending on the layer, so only the mean of many is a prediction. A state's shares are as the DFT code divides it among the atoms, and another division would give other shares.", "zero_of_the_shifts": "The blank only adds HfO₂ to HfO₂, which should shift nothing, yet its vacuum step lies 0.21 ± 0.05 V from that of the stack with no layer, for an unknown cause. So the zero of these shifts is unsure by about that much, and those from the blank were mostly more negative than the measured ones.", "threshold_shift_of_all_cells_V": {"mean": -0.811, "standard_error": 0.086, "cells": 125, "mean_from_the_stack_with_no_layer": -0.596}, "r2SCAN": {"vacuum_step_hafnia_less_silica_eV": -1.718, "slab_gap_eV": 4.183, "highest_filled_state_shares": {"O": 0.96, "Si": 0.0, "Hf": 0.03, "Rb": 0.0, "Ge": 0.0}, "lowest_empty_state_shares": {"O": 0.53, "Si": 0.0, "Hf": 0.39, "Rb": 0.01, "Ge": 0.07}, "threshold_shift_V": -0.1, "largest_force_left_eV_per_angstrom": 0.079, "dopants": {"Ge": {"effective_coordination_number": 3.93, "oxygen_bond_angstrom": 1.764, "share_of_its_oxygens_on_Si": 0.38, "share_of_its_oxygens_on_Hf": 0.75}, "Rb": {"effective_coordination_number": 5.15, "oxygen_bond_angstrom": 2.956, "share_of_its_oxygens_on_Si": 0.5, "share_of_its_oxygens_on_Hf": 0.58}}, "Si_O_Si_bridges": 45, "oxygens_on_one_Si": 7, "O_O_bonds": 0}, "structure_from_the_learned_potentials": {"cell_angstrom": [10.5, 10.5, 28.0], "elements": "O O O Si O O Si Si O O O O O O Si O O Si Si O O O Si O O Si Si Si Si O O O Si Si O O O O O O O O O Si O Si O O O O O O Si Si Si O Si O Si O Si O O Si O Si Si O O O O O O O Hf Hf O O O Hf O O O Hf O Hf Hf O O O O Hf O Hf O O Hf O Hf O Hf O O Hf O Hf O O O O O O Hf O O O O Hf Hf Hf O O O O O Hf O Hf O O O Hf Hf Hf O O Hf O Hf O O O O O O O O O Rb Ge Rb O Ge", "tags": "010101000100110001111001111100000010100001110011001100111000000011110011212111122111122221111111211112222122122221112211222111121211211221221121111111111", "positions_angstrom": [[1.491, 1.993, 8.888], [2.045, 4.264, 10.23], [9.067, 2.102, 5.382], [4.685, 8.529, 12.15], [9.126, 8.83, 7.54], [3.71, 4.566, 12.422], [10.117, 4.784, 8.264], [3.852, 3.66, 6.551], [1.049, 8.034, 7.607], [4.403, 8.209, 10.604], [8.272, 7.332, 5.54], [5.706, 0.946, 8.109], [7.652, 1.804, 10.047], [0.27, 10.207, 8.852], [5.2, 6.271, 7.166], [8.322, 10.027, 5.345], [3.523, 3.583, 8.111], [0.886, 0.809, 9.805], [2.11, 4.554, 11.832], [9.677, 5.1, 9.814], [10.161, 7.344, 18.349], [2.605, 4.09, 5.639], [10.39, 8.672, 8.542], [2.063, 0.182, 10.73], [8.008, 5.074, 11.732], [8.708, 1.318, 11.206], [7.43, 9.089, 10.956], [7.529, 3.739, 12.514], [1.323, 4.971, 6.013], [8.034, 4.657, 5.736], [4.728, 7.453, 6.16], [4.507, 6.543, 8.613], [7.152, 0.854, 8.86], [3.943, 8.838, 6.456], [2.186, 7.29, 9.93], [4.949, 4.838, 6.461], [8.487, 2.391, 12.403], [9.481, 3.463, 7.56], [6.614, 1.457, 5.663], [8.233, 0.871, 7.641], [0.058, 4.29, 5.274], [7.07, 9.834, 9.553], [1.229, 8.609, 12.105], [3.585, 7.741, 9.264], [1.112, 4.947, 7.642], [1.286, 8.006, 5.994], [10.217, 1.456, 10.71], [1.249, 0.513, 13.208], [4.82, 10.1, 6.029], [6.773, 6.34, 7.427], [7.452, 4.071, 14.08], [7.881, 7.513, 10.744], [9.26, 3.594, 5.943], [5.319, 1.043, 6.519], [2.709, 3.037, 9.386], [10.083, 6.622, 11.884], [1.998, 10.01, 12.204], [9.29, 6.03, 7.624], [9.034, 8.709, 5.915], [0.013, 8.662, 5.266], [8.076, 6.075, 6.543], [2.578, 8.879, 5.606], [1.52, 6.485, 5.516], [8.101, 0.973, 6.018], [6.225, 9.076, 12.086], [0.985, 7.298, 11.149], [8.906, 6.165, 10.888], [10.322, 7.85, 9.913], [3.565, 8.89, 8.035], [4.25, 2.17, 6.123], [3.58, 9.675, 12.706], [8.45, 10.24, 11.642], [6.986, 5.432, 22.028], [2.387, 4.024, 14.926], [4.274, 5.669, 22.128], [9.84, 9.33, 18.464], [2.936, 0.245, 15.205], [3.294, 1.227, 17.991], [0.356, 5.683, 16.593], [4.391, 1.766, 22.167], [8.298, 0.317, 22.17], [6.131, 3.275, 11.851], [5.074, 3.584, 18.752], [9.189, 5.442, 18.299], [7.867, 2.512, 16.429], [7.056, 7.359, 21.341], [1.492, 3.625, 20.558], [5.352, 7.382, 22.56], [0.072, 3.549, 22.147], [7.857, 3.875, 19.055], [5.196, 5.311, 15.244], [3.506, 5.705, 14.519], [4.524, 7.543, 13.452], [2.173, 2.085, 14.099], [8.347, 1.344, 19.855], [2.313, 6.769, 18.978], [9.648, 9.139, 21.963], [2.973, 5.599, 16.723], [1.516, 7.316, 17.092], [8.98, 0.243, 17.484], [1.472, 4.008, 16.82], [8.115, 8.117, 22.734], [8.401, 6.242, 20.196], [9.264, 5.168, 21.721], [5.781, 2.015, 20.734], [8.798, 2.203, 18.061], [2.805, 2.175, 21.085], [4.984, 5.456, 20.313], [0.501, 9.088, 16.625], [2.42, 5.081, 21.564], [3.069, 0.058, 22.327], [8.573, 9.072, 20.252], [6.476, 3.937, 20.579], [2.993, 8.953, 17.185], [3.471, 9.557, 19.964], [5.215, 2.621, 16.346], [10.347, 6.828, 22.207], [4.264, 8.996, 21.797], [1.869, 0.266, 16.925], [3.843, 8.98, 15.064], [4.721, 3.716, 22.642], [5.582, 0.076, 22.287], [8.109, 3.356, 21.626], [1.175, 2.018, 16.05], [4.978, 7.148, 18.253], [4.742, 9.098, 18.254], [5.333, 9.193, 16.265], [9.476, 1.861, 21.504], [10.184, 3.627, 17.839], [0.296, 0.411, 22.114], [2.313, 4.012, 18.685], [3.953, 5.471, 18.485], [6.918, 0.176, 20.661], [6.673, 4.047, 15.907], [0.995, 10.337, 18.774], [2.967, 7.409, 22.023], [1.778, 0.279, 20.594], [2.507, 7.434, 15.148], [1.384, 6.886, 20.816], [5.889, 8.83, 20.394], [0.42, 1.946, 20.039], [0.141, 5.192, 20.124], [0.926, 8.855, 20.93], [5.811, 0.509, 18.588], [1.444, 3.304, 12.603], [7.841, 5.43, 16.85], [1.844, 6.106, 12.135], [3.825, 2.434, 10.446], [8.8, 0.444, 14.68], [4.457, 2.978, 11.995], [9.132, 6.54, 14.463], [3.994, 1.969, 13.308], [4.91, 1.971, 17.928]]}, "structure_after_r2SCAN": {"cell_angstrom": [10.5, 10.5, 28.0], "elements": "O O O Si O O Si Si O O O O O O Si O O Si Si O O O Si O O Si Si Si Si O O O Si Si O O O O O O O O O Si O Si O O O O O O Si Si Si O Si O Si O Si O O Si O Si Si O O O O O O O Hf Hf O O O Hf O O O Hf O Hf Hf O O O O Hf O Hf O O Hf O Hf O Hf O O Hf O Hf O O O O O O Hf O O O O Hf Hf Hf O O O O O Hf O Hf O O O Hf Hf Hf O O Hf O Hf O O O O O O O O O Rb Ge Rb O Ge", "tags": "010101000100110001111001111100000010100001110011001100111000000011110011212111122111122221111111211112222122122221112211222111121211211221221121111111111", "positions_angstrom": [[1.491, 1.993, 8.888], [2.089, 4.344, 10.154], [9.067, 2.102, 5.382], [4.773, 8.574, 12.064], [9.126, 8.83, 7.54], [3.826, 4.643, 12.266], [10.117, 4.784, 8.264], [3.852, 3.66, 6.551], [1.049, 8.034, 7.607], [4.517, 8.248, 10.529], [8.272, 7.332, 5.54], [5.706, 0.946, 8.109], [7.703, 1.82, 10.013], [0.215, 10.198, 8.915], [5.2, 6.271, 7.166], [8.322, 10.027, 5.345], [3.523, 3.583, 8.111], [0.892, 0.819, 9.81], [2.211, 4.629, 11.748], [9.756, 5.123, 9.81], [10.33, 7.56, 18.105], [2.605, 4.09, 5.639], [10.39, 8.672, 8.542], [2.119, 0.161, 10.638], [8.049, 5.22, 11.614], [8.75, 1.414, 11.208], [7.499, 9.187, 10.975], [7.541, 3.89, 12.358], [1.323, 4.971, 6.013], [8.034, 4.657, 5.736], [4.728, 7.453, 6.16], [4.507, 6.543, 8.613], [7.152, 0.854, 8.86], [3.943, 8.838, 6.456], [2.232, 7.366, 9.944], [4.949, 4.838, 6.461], [8.498, 2.538, 12.352], [9.481, 3.463, 7.56], [6.614, 1.457, 5.663], [8.233, 0.871, 7.641], [0.058, 4.29, 5.274], [7.092, 9.855, 9.558], [1.244, 8.672, 12.076], [3.624, 7.762, 9.25], [1.112, 4.947, 7.642], [1.286, 8.006, 5.994], [10.275, 1.505, 10.746], [1.382, 0.608, 13.108], [4.82, 10.1, 6.029], [6.773, 6.34, 7.427], [7.293, 4.275, 13.894], [7.981, 7.636, 10.799], [9.26, 3.594, 5.943], [5.319, 1.043, 6.519], [2.693, 3.052, 9.364], [10.193, 6.617, 11.891], [2.054, 10.052, 12.132], [9.29, 6.03, 7.624], [9.034, 8.709, 5.915], [0.013, 8.662, 5.266], [8.076, 6.075, 6.543], [2.578, 8.879, 5.606], [1.52, 6.485, 5.516], [8.101, 0.973, 6.018], [6.274, 9.202, 12.083], [1.059, 7.326, 11.166], [9.029, 6.283, 10.822], [10.325, 7.767, 9.884], [3.565, 8.89, 8.035], [4.25, 2.17, 6.123], [3.639, 9.686, 12.615], [8.479, 10.348, 11.665], [7.157, 5.653, 21.697], [2.541, 4.163, 14.724], [4.444, 5.89, 21.797], [9.941, 9.545, 18.103], [3.114, 0.417, 15.008], [3.466, 1.365, 17.78], [0.424, 5.881, 16.351], [4.561, 1.988, 21.837], [8.468, 0.539, 21.839], [6.201, 3.394, 11.591], [5.334, 3.824, 18.272], [9.351, 5.645, 17.992], [8.026, 2.797, 16.168], [7.226, 7.581, 21.011], [1.662, 3.846, 20.228], [5.523, 7.603, 22.23], [0.242, 3.771, 21.816], [8.035, 4.064, 18.741], [5.19, 5.542, 15.379], [3.586, 5.884, 14.367], [4.662, 7.567, 13.339], [2.305, 2.194, 13.946], [8.526, 1.548, 19.531], [2.524, 6.968, 18.685], [9.819, 9.361, 21.632], [2.974, 5.845, 16.463], [1.617, 7.494, 16.846], [8.999, 0.404, 17.128], [1.592, 4.205, 16.577], [8.285, 8.339, 22.404], [8.572, 6.463, 19.866], [9.435, 5.39, 21.391], [5.952, 2.237, 20.404], [8.986, 2.378, 17.739], [2.975, 2.397, 20.755], [5.155, 5.678, 19.982], [0.656, 9.293, 16.362], [2.59, 5.303, 21.234], [3.239, 0.28, 21.996], [8.744, 9.294, 19.922], [6.646, 4.159, 20.249], [3.153, 9.112, 16.922], [3.622, 9.757, 19.644], [5.389, 2.623, 15.972], [10.518, 7.05, 21.877], [4.434, 9.217, 21.466], [2.005, 0.437, 16.684], [3.933, 9.126, 14.881], [4.892, 3.938, 22.312], [5.752, 0.298, 21.957], [8.28, 3.578, 21.295], [1.339, 2.186, 15.881], [5.187, 7.376, 17.932], [4.911, 9.319, 17.985], [5.5, 9.417, 15.987], [9.646, 2.082, 21.174], [10.348, 3.814, 17.566], [0.467, 0.633, 21.784], [2.538, 4.206, 18.377], [4.19, 5.696, 18.088], [7.088, 0.398, 20.331], [6.742, 4.276, 15.778], [1.054, 10.59, 18.486], [3.138, 7.631, 21.692], [1.948, 0.501, 20.263], [2.556, 7.616, 14.885], [1.554, 7.108, 20.485], [6.059, 9.052, 20.064], [0.588, 2.18, 19.716], [0.309, 5.404, 19.794], [1.096, 9.077, 20.6], [6.002, 0.707, 18.278], [1.536, 3.373, 12.482], [7.957, 5.706, 16.602], [1.977, 6.176, 12.128], [3.808, 2.425, 10.392], [7.306, 0.676, 14.654], [4.552, 3.053, 11.845], [9.004, 7.016, 14.31], [4.152, 2.048, 13.178], [5.06, 2.134, 17.602]]}, "run_times": ["melt and quench of 2 cells with the learned potential PET-MAD, 64 runs (153 atoms): 1,929 to 5,661 s each on 4 vCPUs (AMD EPYC, Intel Xeon).", "r²SCAN relaxation, 128 runs (153 atoms): 96 to 841 s each on 16 vCPUs (AMD EPYC, Intel Xeon).", "HSE06 single point, 4 runs (153 atoms): 446 to 728 s each on 16 vCPUs (AMD EPYC, Intel Xeon)."]}